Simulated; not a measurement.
{"formula": "Ba2IrO4", "space_group": "I4_1/acd", "property": "lattice thermal conductivity", "of": {"temperature_K": 600}, "method": {"name": "the phonons' Boltzmann equation with three-phonon, four-phonon and isotope scattering but none by electrons or spins, and wave-like tunnelling between branches, on forces from r²SCAN", "program": "The DFT code, phono3py 4.13 and FourPhonon 1.3, with our own scripts for the force constants", "known_error": "In our tests near 300 K, some in PBEsol, crystals that were too anharmonic for this method or had imaginary modes came out at 0.3 to 4 times the measured value."}, "notes": ["The crystal is taken as perfectly ordered, and any mixing of its elements on one kind of site, as in a solid solution, would usually lower the conductivity, and greatly if their masses differ widely.", "The supercells' electrons are smeared by 0.2 eV, which weakens any anomaly that comes from the Fermi surface.", "Wavevectors q are in the reciprocal axes of the conventional cell.", "The values leave out spin–orbit coupling.", "The remaining notes are on the crystal's structure and ground state.", "Without a U, r²SCAN can turn an insulating oxide or halide with moments into a metal.", "The magnetic orders were compared without spin–orbit coupling, which is strong on Ir, and can change which is lowest.", "r²SCAN can give a metal moments that are too large, or that the real one lacks, and can choose the wrong order."], "caution": "Some of these results are doubtful; see the notes after them.", "values": {"conductivity_W_per_m_K": null}, "structure": {"origin_choice": 2, "cell": {"a": 5.668, "c": 26.893}, "sites": [["Ba", "16d", 0, 0.25, 0.052], ["Ir", "8a", 0, 0.25, 0.375], ["O", "16d", 0, 0.25, 0.2983], ["O", "16f", 0.226, 0.476, 0.125]], "relaxed_in": "r²SCAN", "starting_structure": "a guess, made by putting other elements into another crystal's structure, and relaxing or resizing it with learned potentials"}, "ground_state": {"method": "r²SCAN", "program": "dft", "energy_above_hull_meV_per_atom": 12, "magnetic_order": "ferromagnetic", "kind_of_order_is_decided_in_this_method": false}, "notes_on_the_results": {"notes": ["The conductivity isn't settled, since at 600 K the calculated widths of its phonons are on average 12.4% of their frequencies, and we trust this perturbation theory only up to 8%. Without four-phonon scattering, whose calculated rates are unsure once they are so high, the mean width would be 7.5%. The fitted force constants give no imaginary phonon.", "The solution itself came to 1.30 W/(m K), as a mean over directions. That and the figures below may be far off, and count as no values. In our tests, crystals that were too anharmonic mostly came out at 0.4 to 0.9 times their measured conductivities, but CuI at 4 times. The force constants were fitted to the forces in 50 randomly displaced supercells, without the long-range forces of Born charges, which need a gap.", "By direction, the solution came to 1.47 W/(m K) in the plane of a and b, and 0.97 along c.", "The forces are those of the ferromagnetic state that was calculated, at 0 K. Heat that the spins carry is left out, and so is their scattering of phonons. That scattering would lower the lattice's part, above all where the spins are disordered. In r²SCAN the crystal has no gap, or one of under 0.1 eV. Heat that electrons carry, which is most of a good metal's, is left out, and so is their scattering of phonons. In our test, InAs, InSb and black phosphorus, whose calculated gaps are under 0.1 eV, came within 13% of their measured conductivities. Cu, TiC and θ-TaN came within 15% of the lattice's part in published calculations that have that scattering, but W was 4 times as high. Al was about 2 to 3.5 times as high as published even without it. TiN, HfN, TaC and NbC, which were checked for their high values, were 4 to 9 times as high as published lattice parts.", "The heat capacity is 2.58 MJ/(m³ K). In displacements as large as classical thermal motion's, the cubic forces are 26% of the harmonic ones. The strongest bonds set that figure, which says little of a loosely held atom. Over all the modes, most of which carry little heat, the phonons' widths are on average 12.4% of their frequencies, and would be 7.5% without four-phonon scattering. Four-phonon collisions make 33% of the scattering of those that carry the heat.", "Half of the heat is carried by phonons below 59 cm⁻¹, and nine tenths below 363, in a spectrum that reaches 650 and whose widest gap runs from 367 to 425. Half is carried by free paths of over 4.9 nm, in modes that hold 1.1% of the heat capacity. Half is carried by phonons that are faster than 2.2 km/s, and half by those that live longer than 1.6 ps. These medians follow whichever modes still carry the heat, so more scattering can raise them.", "By frequency, in steps of 100 cm⁻¹ from zero, the shares of the heat are 65, 17, 4, 4, 5 and 4%, with 2% above 600. By branch, counted from the lowest at each wavevector, the first 6 carry 16, 20, 8, 8, 8 and 1%, and the other 78 together 39%.", "These are the 8 modes with the largest shares of the heat on this mesh of 150 wavevectors, each with its number of equivalent wavevectors, its frequency, speed and lifetime, and their joint share: branch 4 at q = (1/5, 0, 0), ×4, 59 cm⁻¹, 4.6 km/s, 3.4 ps, 4.8%; branch 2 at q = (1/5, 0, 1/3), ×8, 33 cm⁻¹, 2.4 km/s, 6.4 ps, 4.3%; branch 1 at q = (0, 0, 1/3), ×2, 9 cm⁻¹, 2.1 km/s, 110 ps, 3.6%; branch 2 at q = (0, 0, 1/3), ×2, 9 cm⁻¹, 2.1 km/s, 110 ps, 3.6%; branch 5 at q = (1/5, 0, 2/3), ×8, 66 cm⁻¹, 4.2 km/s, 2.2 ps, 3.3%; branch 1 at q = (1/5, 0, 0), ×4, 26 cm⁻¹, 2.2 km/s, 9.0 ps, 3.1%; branch 5 at q = (1/5, 0, 1/3), ×8, 61 cm⁻¹, 4.5 km/s, 1.3 ps, 3.1%; branch 2 at q = (1/5, 0, 0), ×4, 31 cm⁻¹, 2.4 km/s, 7.5 ps, 2.9%. The modes nearest Γ also stand for the longer waves that the mesh misses, so their shares, and those of the lowest frequencies, depend on the mesh. The four-phonon rates are sampled at random, so the lifetime and share of a mode that is scattered mostly that way can be far off.", "It would be 48% higher without four-phonon scattering, the same with one isotope of each element, and the same by relaxation times. Tunnelling between modes gives 30% of it, or 0.40 W/(m K), which is left out of the shares of the heat above. Our own correction for the longest sound waves, which phono3py's mesh samples poorly, gives 2% of the conductivity. In grains of 100 nm, whose walls scatter every phonon, it is 1.21 W/(m K), or 93% as much. That includes 0.40 W/(m K) of tunnelling, which was calculated again with the walls' scattering added to the modes' widths. Of the heat in those grains, tunnelling aside, half is carried below 63 cm⁻¹ and nine tenths below 462, and the lowest three branches carry 40%. With tunnelling, the conductivity within such a grain is 1.40 W/(m K) along a, 1.40 along b and 0.83 along c. Tunnelling isn't calculated again for the mean values without four-phonon scattering and with one isotope of each element, but is held at 0.40 W/(m K).", "By the fitted force constants, the lowest optical mode at Γ is 42 cm⁻¹, moving the atoms mostly perpendicular to c, with 45% of its kinetic energy on Ir, 42% on Ba and 13% on O; and the lowest mode of the waves that double the cell, at the zone-boundary point q = (0, 0, 1), is 26 cm⁻¹, moving the atoms mostly perpendicular to c, with 50% of its kinetic energy on Ba, 37% on Ir and 12% on O. Under 40 cm⁻¹ the fit can be off by tens of cm⁻¹, and can hide a weak instability. A mode can be low because its atoms are heavy, so these shares needn't show which atom is held most loosely.", "At 600 K its phonons are strongly damped. Heat then also shifts their frequencies, which is left out, and can change the value by a third or more. This cell is nearly made up of copies of a smaller one, whose branches it folds together, so tunnelling's share isn't settled. In our test, on structures that a learned potential relaxed and with its forces, practically pure MgO, Si and AlN in cells of 16 to 64 atoms got 11 to 25% less conductivity than in their own cells, and up to 22% of it counted as tunnelling, against under 1%.", "A separate calculation of its harmonic spectrum, by frozen waves, found no imaginary mode at its own wavevectors.", "The remaining notes are on the crystal's structure and ground state.", "The magnetic order is undecided, since the lowest states are too close to rank with confidence.", "Spin–orbit coupling takes the ground state's largest spin moment from 0.46 to 0.29 μB."]}, "run_times": {"this_property": ["Drawing of randomly displaced supercells: 2 s on 4 vCPUs (AMD EPYC).", "r²SCAN single point, 52 runs (spin-polarised): from 71 s (84 atoms, 12 k-points) to 5.8 min (140 atoms, 20 k-points) on 16 vCPUs, summing to 2.5 h.", "r²SCAN single point, 2 runs (140 atoms, 36 k-points, spin-polarised): 4.2 to 6.6 min each on 32 vCPUs (AMD EPYC).", "phono3py and FourPhonon, phonon Boltzmann transport with three-phonon scattering and randomly sampled four-phonon processes, after a fit of force constants to given forces (28 atoms, 150 three-phonon q-points): 3.2 min on 16 vCPUs (Intel Xeon).", "Together these used 47 vCPU-hours."]}}